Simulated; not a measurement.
{"step": "Sc(MeCp)3* → Sc(MeCp)2* + (MeCp)*", "covered_by": "H*, 14 in the cell, or 6.9 a nm²", "abbreviations": {"MeCp": "methylcyclopentadienyl, C6H7"}, "face": "Al₃Sc(111)", "about": "Part of a network of reactions for the thermal atomic layer deposition of Al3Sc on itself. The slab was cut from the crystal at rev-vdW-DF2's lattice (a = 4.094 Å), and is 7.3 Å thick, with its lowest 50% of atoms held and Al and Sc outermost. In rev-vdW-DF2 it had the lowest surface energy of 9 endings of 5 low-index faces that aren't polar, each in its smallest cell, at chemical potentials midway between those of the film's equilibria with its two neighbouring solids. In rev-vdW-DF2's tests of this slab with Cl, CO and an adatom, a finer k-mesh than the energies' moved an energy of adsorption by up to 0.03 eV (2.3%), a wider cell (where the site was the same) by 0.04 eV (2.8%), and more held layers by 0.11 eV (7.6%), where the percentages are of those energies' mean size.", "method": "Plane-wave PAW DFT in our DFT code. rev-vdW-DF2 made the structures and vibrations, from starts that learned potentials proposed, and r²SCAN+rVV10, optB88-vdW and RPBE are single points on those structures. optB88-vdW is close kin to rev-vdW-DF2, so their agreement shows little. RPBE has no dispersion, so it binds large fragments too weakly, to the slab and to each other. A star marks what is adsorbed. Energies are electronic, with no zero-point energy unless they say so. PET-MAD ran with D3 dispersion. The slab is Al84Sc28, with its lowest 56 atoms held, in a cell of 2.03 nm² by 27.5 Å, with a dipole correction. Its k-mesh is 2×2 shifted for structures and 2×2 shifted for energies, which are extrapolated from a Gaussian smearing of 0.2 eV. Each energy had a search for lower electronic states. rev-vdW-DF2's also tested for a magnet, and the other methods have spin only where it found one. In a bond or a structure the slab's atoms are marked (s) and the layer's (l), and z is from the slab's highest atom under the layer alone. Atoms count as bonded within 1.22 times the sum of their covalent radii plus 0.1 Å, and hollows of different stacking aren't told apart. Wavenumbers are with the slab held still, so by the reduced mass the stretch of a bond to one of its atoms is too low, by up to about half where that atom is much the lighter. The layer is held still too, so the stretch of a heavy atom's bond to one of its light atoms can be several times too low. The layer's copies are spectators, and whatever the equation names is added to them. Every structure has that same count, which stay whole on the slab but are arranged anew, and its energy is taken against the layer alone, as its own search arranged it, which needn't be the lowest way. What is added can squeeze the spectators into the rest of a small cell, which can cost more than on a wide face at this coverage. Only a metal atom that is added, bare or in a complex, may bond to spectators, and not if one of its ligands is their like. Any other bond to one counts as another species, and so as another step. Whether such a layer would form, or last at a process's temperature, isn't tested here. Each reactant and product is at its lowest found, in a cell of its own with the whole layer. But Sc(MeCp)3* was sought by landing the free molecule, so a lower form may lie behind a barrier. A path may pass through such a form, and the values still count from the given one.", "the_layer_alone_in_rev-vdW-DF2": {"copies_by_their_bonds": {"H to 2 Al and 1 Sc": 14}}, "search": "The learned potential PET-MAD began 64 scans, tried tops in 32 further arrangements of the spectators, and refined the lowest. DFT tried 3 of its lowest paths, and a lower one may exist. Moves between sites, of the spectators too, are taken to be faster than the step.", "known_errors": ["Against 15 barriers of small molecules on Ru, Rh, Ir and NiAl, derived from measurements (three are those of functionals that match molecular beams, one of them RPBE), the mean absolute error was 0.41 eV (46% of the mean size) in rev-vdW-DF2, 0.50 (55%) in r²SCAN+rVV10, 0.35 (39%) in optB88-vdW and 0.16 (18%) in RPBE. On average rev-vdW-DF2 put the 7 from the gas 0.56 eV (77%) too low, the 5 splittings on the surface 0.29 eV (31%) too low and the 3 recombinations 0.28 eV (22%) too high. In rev-vdW-DF2, 29 differences between them of over 0.2 eV (0.87 on average) were 58% off, and 86% had the right sign. So rev-vdW-DF2 missed our pass mark (0.2 eV and 25%, with differences under 50% off and 85% right in sign). RPBE met it. Trends between faces are barely tested. No measured case had a halogen, a precursor or a large ligand, or was on Mo or a silicide.", "In all 26 whole reactions that were checked against tabulated enthalpies (of metal halides, carbonyls and RuO₄), all four methods put the way from the gaseous precursor to the film too far uphill, by a mean 1.6 to 1.9 eV a molecule (47% to 57% of the mean size). Their spread doesn't show this error, and how it's shared among the steps is unknown.", "That check is of clean faces. Among spectators only two values were checked, water's binding among O on Ru and CO's barrier to burning among O on Rh (with 0.44 of a layer, against the measured 0.5), and the mean absolute error was 0.18 eV (20% of the mean size) in rev-vdW-DF2, 0.33 (37%) in r²SCAN+rVV10, 0.18 (21%) in optB88-vdW and 0.27 (30%) in RPBE. These are too few for a pass.", "A lower arrangement may exist. A fragment that is no step's reactant has seldom had such a start.", "Of 161 random states and tops on covered faces, a search twice as long from another seed found one lower by over 0.1 eV for 29 (18%), by 1.12 eV at most, and only a higher one for 25. It found one for 1 of the 2 that had none.", "In 14 random cases with no spin in the narrower cells, VASP's r²SCAN+rVV10 gave the saddles' heights over their two ends within 0.008 eV of this program's on average (1.0% of their mean size), and 0.04 eV at worst."], "outcome": "In DFT a rough band between a minimum of the reactants and one of the products showed no saddle above both, so the top is the highest minimum on it.", "top_above_the_reactants_eV": {"covered": {"rev-vdW-DF2": 0.47, "r²SCAN+rVV10": 0.52, "optB88-vdW": 0.44, "RPBE": 0.68, "range": "0.24 eV, 45% of their mean size (0.08 eV without RPBE)"}}, "top_above_the_free_molecule_eV": {"covered": {"rev-vdW-DF2": -0.69, "r²SCAN+rVV10": -0.6, "optB88-vdW": -0.89, "RPBE": 0.83, "range": "1.72 eV, 229% of their mean size (0.29 eV without RPBE)", "signs": "differ, but only by RPBE's"}}, "rates": {"about": "By transition-state theory, at kT/h over the highest in free energy of the top and the two sides, with no tunnelling, diffusion or count of equivalent paths. Where two fragments meet, a constant is per site, and is to be multiplied by both coverages. The adsorbate's atoms vibrate harmonically on a rigid slab, with imaginary modes and those under 50 cm⁻¹ raised to that, which understates the entropy of what is loosely bound. They leave out the layer's own vibrations and the entropy of its arrangements. The products apart have no energy here, so no rise to them is counted.", "°C": [200, 300, 400], "forward": {"rev-vdW-DF2_zero_point_change_to_the_top_eV": 0.02, "rev-vdW-DF2_prefactor_over_the_top_at_300_°C_per_s": "1.8e+13", "log10_rate_constant_per_s": {"rev-vdW-DF2": [8.0, 9.0, 9.7], "r²SCAN+rVV10": [7.5, 8.6, 9.3], "optB88-vdW": [8.3, 9.2, 9.9], "RPBE": [5.8, 7.1, 8.1], "range": [2.5, 2.1, 1.8], "range_without_RPBE": [0.8, 0.6, 0.6]}}, "from_the_gas": {"about": "Of an ideal gas that is trapped at every collision, and then either leaves or takes this step, on 15 sites a nm². It assumes a free way to where the path begins, which may be a ready hole in the layer, so the real chance may be orders of magnitude lower.", "collisions_per_site_and_s_at_10_Pa": [4800.0, 4400.0, 4000.0], "log10_chance_per_collision_if_the_way_in_is_free": {"rev-vdW-DF2": [-0.1, -0.7, -1.3], "r²SCAN+rVV10": [-0.6, -1.4, -2.0], "optB88-vdW": [0.0, 0.0, -0.2], "RPBE": [-15.7, -13.9, -12.6], "range": [15.7, 13.9, 12.4], "range_without_RPBE": [0.6, 1.4, 1.8]}}}, "in_rev-vdW-DF2": {"apart": {"Sc(MeCp)3*": "C to 1 Sc (×5)"}, "along_the_path": {"before": {"eV_against_the_top_on_the_structures_mesh": 0.0, "parting_Sc1–C26_Å": 2.75, "bonded": "C to 1 Sc (×5)"}, "top": {"eV_against_the_top_on_the_structures_mesh": 0.0, "parting_Sc1–C26_Å": 2.75, "bonded": "C to 1 Sc (×5)"}, "after": {"eV_against_the_top_on_the_structures_mesh": -0.68, "parting_Sc1–C26_Å": 4.74, "bonded": "Sc to 1 Sc; C to 1 Sc (×6); H to 1 Sc; Sc to a spectator's H"}}, "at_the_top": {"bonds_to_the_slab_Å": {"C19–Sc(s)": [2.54], "C20–Sc(s)": [2.53], "C22–Sc(s)": [2.51], "C24–Sc(s)": [2.45], "C26–Sc(s)": [2.48]}, "own_bonds_Å": {"Sc1–C6": 2.5, "C2–C6": 1.5, "Sc1–C7": 2.44, "C6–C7": 1.42, "Sc1–C9": 2.44, "C7–C9": 1.42, "Sc1–C11": 2.46, "C9–C11": 1.41, "Sc1–C13": 2.49, "C6–C13": 1.42, "C11–C13": 1.42, "C15–C19": 1.5, "C19–C20": 1.41, "C20–C22": 1.42, "C22–C24": 1.41, "Sc1–C26": 2.75, "C19–C26": 1.44, "C24–C26": 1.44, "Sc1–C32": 2.45, "C28–C32": 1.5, "Sc1–C33": 2.44, "C32–C33": 1.42, "Sc1–C35": 2.44, "C33–C35": 1.42, "Sc1–C37": 2.47, "C35–C37": 1.42, "Sc1–C39": 2.46, "C32–C39": 1.43, "C37–C39": 1.42}, "bader_charge_e": -0.13, "bader_charges_e": {"Sc1": 1.64, "C2": 0.04, "C6": -0.12, "C7": -0.17, "C9": -0.14, "C11": -0.18, "C13": -0.16, "C15": 0.03, "C19": -0.1, "C20": -0.14, "C22": -0.14, "C24": -0.17, "C26": -0.3, "C28": 0.03, "C32": -0.13, "C33": -0.14, "C35": -0.16, "C37": -0.17, "C39": -0.16}, "work_function_eV": {"the_layer_alone": 4.2, "with_it": 3.23}, "wavenumbers_cm-1": "25 26 46 48 50 57 63 67 79 90 101 106 131 152 167 170 171 219 242 248 257 297 315 324 326 336 342 347 361 404 594 597 599 606 609 611 619 623 624 730 754 776 780 784 794 798 832 835 837 840 846 853 878 882 923 926 927 960 963 965 991 1017 1018 1020 1022 1028 1037 1039 1042 1058 1061 1069 1202 1219 1222 1222 1228 1234 1313 1343 1346 1364 1368 1371 1377 1383 1384 1388 1391 1399 1428 1430 1435 1443 1448 1455 1468 1478 1480 2929 2934 2934 2938 2978 2983 2989 3008 3015 3032 3073 3096 3116 3119 3119 3128 3136 3141 3147 3158 3185", "to_the_nearest_spectators_Å": ["H14–H(l) 2.44", "H18–H(l) 2.46", "C19–H(l) 2.61"], "structure_Å": "Sc1 0.00 0.00 4.13; C2 -2.93 -1.39 5.61; H3 -3.04 -0.34 5.94; H4 -3.17 -2.02 6.48; H5 -3.70 -1.57 4.84; C6 -1.56 -1.71 5.10; C7 -0.36 -1.67 5.86; H8 -0.29 -1.40 6.92; C9 0.71 -2.14 5.05; H10 1.74 -2.26 5.36; C11 0.19 -2.43 3.77; H12 0.74 -2.82 2.91; C13 -1.21 -2.15 3.80; H14 -1.90 -2.32 2.97; C15 -2.02 4.09 3.58; H16 -1.69 4.19 4.63; H17 -2.74 4.90 3.38; H18 -1.15 4.27 2.93; C19 -2.67 2.76 3.33; C20 -4.06 2.53 3.40; H21 -4.81 3.29 3.60; C22 -4.32 1.15 3.17; H23 -5.29 0.67 3.19; C24 -3.09 0.51 2.93; H25 -2.95 -0.54 2.71; C26 -2.04 1.49 3.04; H27 -1.04 1.42 2.58; C28 -0.37 2.43 6.53; H29 -1.40 2.38 6.12; H30 -0.17 3.49 6.74; H31 -0.36 1.89 7.48; C32 0.64 1.87 5.58; C33 1.53 0.80 5.85; H34 1.60 0.26 6.80; C35 2.32 0.55 4.69; H36 3.09 -0.21 4.59; C37 1.93 1.48 3.70; H38 2.36 1.58 2.71; C39 0.90 2.29 4.24; H40 0.41 3.11 3.72; Sc(s) -3.37 2.01 1.01; H(l) -3.23 -2.34 0.93; H(l) 0.26 4.36 0.93; H(l) -2.08 3.54 0.91"}}, "notes": ["The clean face's top is no saddle.", "In RPBE the reactant lies above the free molecule at this structure, so barriers and rates from that state mean little there."], "doubts": ["The barrier to getting through the layer from the gas has no estimate here, and may be what limits this step.", "Some of these results are doubtful; see the notes after them."], "notes_on_the_results": {"doubts": ["Sc(MeCp)3*, with the layer, moves an atom of the slab by about 1.14 Å, so it doesn't simply lie on the face as that was cut.", "The top, with the layer, moves an atom of the slab by about 1.16 Å, so it doesn't simply lie on the face as that was cut.", "Another path has a saddle in rev-vdW-DF2, at +0.01 eV from this top."]}, "run_times": ["a search for a fragment's layers with the learned potential PET-MAD (160 atoms): 3,886 s on 16 vCPUs (AMD EPYC).", "anneals by molecular dynamics, and relaxations with a learned potential, and not DFT (126 atoms): 134 s on one shared H100.", "relaxations with a learned potential, and not DFT (126 atoms): 1 s on one shared H100.", "rev-vdW-DF2 relaxation of a slab in our DFT code, 5 runs (126 atoms): 63 to 155 s each on 16 vCPUs (AMD EPYC, Intel Xeon).", "rev-vdW-DF2 single point on a slab in our DFT code, with a search for lower electronic states, 4 runs (126 to 166 atoms): 46 to 339 s each on 16 vCPUs (AMD EPYC, Intel Xeon).", "a search for a fragment's poses with the learned potential PET-MAD (152 atoms): 3,182 s on 16 vCPUs (AMD EPYC).", "a search for a step's saddles with the learned potential PET-MAD, 2 runs (152 to 166 atoms): 5,645 to 7,498 s each on 16 vCPUs (AMD EPYC).", "a search for a fragment's poses among spectators with the learned potential PET-MAD (166 atoms): 808 s on 16 vCPUs (AMD EPYC).", "rev-vdW-DF2 search for a saddle and its ends in our DFT code, with the learned potential PET-MAD choosing the steps (166 atoms): 4,591 s on 16 vCPUs (AMD EPYC).", "r²SCAN+rVV10 single point on a slab in our DFT code, with a search for lower electronic states, 2 runs (126 to 166 atoms): 152 to 219 s each on 16 vCPUs (AMD EPYC, Intel Xeon).", "optB88-vdW single point on a slab in our DFT code, with a search for lower electronic states, 2 runs (126 to 166 atoms): 47 to 50 s each on 16 vCPUs (AMD EPYC, Intel Xeon).", "RPBE single point on a slab in our DFT code, with a search for lower electronic states, 2 runs (126 to 166 atoms): 40 to 84 s each on 16 vCPUs (AMD EPYC, Intel Xeon).", "rev-vdW-DF2 force constants of an adsorbate by finite differences in our DFT code, 7 runs (166 atoms): 921 to 2,991 s each on 16 vCPUs (AMD EPYC, Intel Xeon)."]}